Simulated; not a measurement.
{"formula": "BaPd2F8", "space_group": "C2/m", "property": "refractive index and optical absorption", "method": {"name": "r²SCAN by independent particles, moved to HSE06's gap, without excitons, local fields, phonons or spin–orbit coupling", "program": "dft", "known_error": "We have no test on magnets, and in our tests on 54 other crystals with direct gaps over 1.2 eV, it missed the refractive index measured below the gap by 3% on average."}, "notes": ["The onsets share the error of HSE06's gap. In our one test on a magnet of a 4d or 5d metal HSE06's gap was about 2 eV wider than the measured one, and in 44 magnetic insulators of 3d metals it missed by 0.7 eV on average.", "The remaining notes are on the crystal's structure and ground state.", "r²SCAN can choose the wrong magnetic order, or give one to a crystal that really has none."], "caution": "Some of these results are doubtful; see the notes after them.", "values": {"refractive_index_at_long_wavelengths": 1.85, "electronic_permittivity": 3.47, "refractive_index_at_589_nm": 1.97, "refractive_index_at_589_nm_by_polarisation": {"perpendicular to the bc plane": 1.7, "along b": 1.81, "along c": 2.41}, "birefringence_at_long_wavelengths": 0.449, "birefringence_at_589_nm": 0.71, "abbe_number": 7.5, "onset_of_direct_absorption_at_1_per_μm_eV": 3.32, "onset_above_band_gap_eV": 0.1, "onset_of_direct_absorption_at_10_per_μm_eV": 3.35, "direct_absorption_at_589_nm_per_μm": 0, "efficiency_of_an_ideal_solar_cell_0.5_μm_thick_by_direct_absorption_percent": 2.2}, "structure": {"cell": {"a": 9.693, "b": 8.212, "c": 4.459, "beta": 102.21}, "sites": [["Ba", "2a", 0, 0, 0], ["Pd", "4i", 0.381, 0, 0.7084], ["F", "4i", 0.1762, 0, 0.6324], ["F", "4i", 0.4045, 0, 0.2179], ["F", "8j", 0.1159, 0.2664, 0.2796]], "relaxed_in": "r²SCAN", "starting_structure": "a calculated one from the Alexandria database"}, "ground_state": {"method": "r²SCAN", "program": "dft", "energy_above_hull_meV_per_atom": 106, "magnetic_order": "antiferromagnetic"}, "notes_on_the_results": {"notes": ["Every transition is moved up by 1.86 eV, which makes the least direct gap 3.23 eV, as in HSE06. That is also its band gap, to within 0.02 eV.", "The transition across r²SCAN's least direct gap is forbidden or nearly so: its Kane energy 2|p|²/m is under 0.01 eV. No transition at that point up to 3.0 eV higher has a mean Kane energy of 1 eV.", "Some polarisation reaches 1 per μm at 3.30 eV, and each has done so by 3.68 eV. But they don't all reach it at once until 4.04 eV.", "Up to 10 eV, the mean ε₂, smoothed by 0.1 eV, has 5 peaks, of which the lowest in energy and the most prominent are 11 at 3.5 eV, 0.82 at 4.6 eV, 0.91 at 5.9 eV and 4.5 at 7.3 eV.", "The mean indices, the absorption, its onsets and the efficiency are from n and k averaged over the three principal polarisations, whose permittivities are the eigenvalues of the complex tensor. The electronic permittivity is the mean of those eigenvalues in the static limit, and so needn't be the mean index squared.", "The shift exceeds the gap that it corrects, so the strength of the absorption near the edge is uncertain. Where that absorption is strong, the index is uncertain too, even at long wavelengths. In a magnet one shift for all transitions is crude, and those within an ion's own shell, which colour many such crystals, are missing.", "The remaining notes are on the crystal's structure and ground state.", "Without a U, the gap in r²SCAN of a compound with moments on an open d shell can be several times too narrow."]}, "run_times": {"this_property": ["HSE06 single point with band energies (22 atoms, 24 k-points, bands at 8 k-points, spin-polarised): 66 s on 16 vCPUs (AMD EPYC).", "r²SCAN single point with independent-particle optics (22 atoms, 120 k-points, 60-point k-mesh for the optics, 204 bands, k·p interpolation between the k-points, spin-polarised): 2.0 min on 16 vCPUs (AMD EPYC).", "r²SCAN single point with independent-particle optics (22 atoms, 120 k-points, 1 k-point for the optics, 60 empty bands, spin-polarised): 58 s on 16 vCPUs (AMD EPYC).", "Together these used 66 vCPU-minutes."]}}